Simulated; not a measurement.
{"formula": "ScPt5Ge", "space_group": "P4/mmm", "property": "plasma frequency and Fermi velocity", "method": {"name": "r²SCAN", "program": "The DFT code and BoltzTraP2 26.3.1", "known_error": "In our tests on 28 metals, its plasma frequencies missed the measured ones by 13% in the median and were mostly too high, most of all in the magnets Fe and FeSn, at 1.7 and 2.6 times the measured."}, "notes": ["BoltzTraP2 interpolated the bands from 1092 irreducible k-points. The sums over the Fermi surface are at 300 K, without spin–orbit coupling. The plasma frequency is Drude's, unscreened. All electrons are taken to have one mean free path λ, which isn't calculated. Correlations that make electrons heavier are left out."], "values": {"plasma_frequency_eV": 4.37, "rms_fermi_velocity_1e5_m_per_s": 6.21, "resistivity_times_mean_free_path_1e-16_ohm_m2": 18.4, "lowest_plasma_frequency_eV": 3.69, "highest_plasma_frequency_eV": 4.68, "resistivity_times_mean_free_path_along_best_axis_1e-16_ohm_m2": 15.8, "resistivity_times_mean_free_path_along_worst_axis_1e-16_ohm_m2": 27.2}, "structure": {"cell": {"a": 3.975, "c": 7.137}, "sites": [["Sc", "1a", 0, 0, 0], ["Pt", "1c", 0.5, 0.5, 0], ["Pt", "4i", 0, 0.5, 0.2825], ["Ge", "1d", 0.5, 0.5, 0.5]], "relaxed_in": "r²SCAN", "starting_structure": "a calculated one from the Alexandria database"}, "ground_state": {"method": "r²SCAN", "program": "dft", "energy_above_hull_meV_per_atom": 0, "magnetic_order": "none"}, "notes_on_the_results": {"notes": ["The plasma frequency is 4.68 eV in the ab plane and 3.69 along c, with a root mean square of 4.37. On their own k-mesh, these sums have 0.31 states per eV and atom at the Fermi level.", "The resistivity times λ is 15.8 × 10⁻¹⁶ Ω m² in the ab plane and 27.2 along c, with a harmonic mean of 18.4."]}, "run_times": {"this_property": ["r²SCAN single point with band energies, 2 runs (7 atoms, 384 k-points): 11 s (bands at 75 k-points) and 12 s (bands at 175 k-points) on 4 vCPUs (AMD EPYC).", "r²SCAN single point with band energies, 5 runs (7 atoms, 384 k-points): from 9 s (bands at 440 k-points) to 14 s (bands at 1,092 k-points) on 16 vCPUs (AMD EPYC), summing to 58 s.", "BoltzTraP2, band interpolation and Boltzmann transport, 4 runs (7 atoms, 5 bands): from 9 s (440 irreducible k-points) to 16 s (1,092 irreducible k-points) on 4 vCPUs, summing to 45 s.", "Together these used 20 vCPU-minutes."]}}